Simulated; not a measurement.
{"material": "amorphous Si₀.₈B₀.₂O₁.₉ on 4H-SiC", "family": "amorphous insulators on GaN and silicon carbide", "design": {"channel": "4H-SiC", "host": "Si", "guest": "B", "share": 0.2, "nitrogen": 0}, "what": "one cell of amorphous Si₀.₈B₀.₂O₁.₉", "formula": "B8O76Si32", "method": "Quenched from the melt with the learned potential PET-MAD, which also gave the vibrations, and relaxed with its cell in r²SCAN (our DFT code). The gap with vibrations is from one snapshot, so its difference from the gap at rest is noisy. A gap is at Γ. It passes over one filled level for every 20 anions, and up to as many empty ones that are spread over fewer than ten atoms. The optical permittivity is from r²SCAN in VASP.", "check_against_measurements": {"summary": "Barriers for holes were compared with 18 photoemission values from three groups, mostly of simple oxides on GaN. A change of insulator within one group's values was 0.63 eV off, against 1.03 eV for predicting no change, but among the metal oxides alone it was hardly better than predicting no change. Barriers for electrons failed the same check (1.6 eV off, no better than no change), and oxynitrides, the interface's own dipole and the other properties are unchecked.", "properties": {"barrier for holes": {"bar": "missed, with an error in a change of 0.63 eV, where 0.5 was allowed and predicting no change gives 1.03", "least_change_taken_as_resolved": "0.65 eV"}}, "failed": {"barrier for electrons": "an error in a change of 1.63 eV, against a bar of 0.50 and 1.60 for predicting no change"}}, "known_limit": "Against 12 measured cases on GaN and SiC, ten of this method's conduction edges were within about 0.8 eV, as often high as low. MgO's was about 3 eV too low, and that of an oxide of Al and Ti 1.5 eV too high. So a change in the barrier for electrons between insulators was no better than predicting none.", "caveats": ["By our own rule, a cell is partly crystallised if its cations' strongest Bragg peak is over half a perfect crystal's. Glassy ones have 0.15 to 0.4 of it, and some lie between.", "The hybrid's gaps of these glasses can miss those of real films by about 2 eV either way. Silica's is 9.9 eV against a measured 8.9 (Afanas'ev and Stesmans, 2000), and MgO's barriers on GaN are 2.3 eV for holes and 0.1 for electrons, against a measured 1.2 and 2.8 (Supardan and colleagues, 2019)."], "quench_ps": 14.1, "partly_crystallised": false, "density_g_cm3": 2.198, "optical_permittivity_zz": 2.145, "gap_ev": {"r2scan": 6.452, "hse06": 7.6, "dielectric_dependent_pbe0": 10.642, "dielectric_dependent_pbe0_with_vibrations": 10.24}, "cations": {"B": {"anions_around": 3.0, "median_bond_angstrom": 1.368}, "Si": {"anions_around": 4.0, "median_bond_angstrom": 1.618}}, "largest_force_left_ev_angstrom": 0.04, "structure_from_learned_potential": {"lattice_angstrom": [[11.755, 0.0, 0.0], [0.0, 11.755, 0.0], [0.0, 0.0, 11.755]], "sites_fractional": [["B", 0.9009, 0.2434, 0.7798], ["O", 0.9981, 0.2702, 0.8398], ["O", 0.8078, 0.5031, 0.1669], ["O", 0.4274, 0.3903, 0.9382], ["O", 0.2753, 0.8551, 0.8651], ["O", 0.0895, 0.2298, 0.042], ["Si", 0.8411, 0.9184, 0.2121], ["B", 0.5756, 0.3708, 0.1215], ["O", 0.1339, 0.2418, 0.4609], ["Si", 0.8763, 0.1364, 0.3516], ["O", 0.2022, 0.4397, 0.8253], ["O", 0.022, 0.48, 0.2073], ["Si", 0.2038, 0.2709, 0.1053], ["Si", 0.3851, 0.89, 0.9412], ["O", 0.2046, 0.2197, 0.2328], ["O", 0.8064, 0.3051, 0.8098], ["O", 0.5464, 0.672, 0.1315], ["Si", 0.132, 0.518, 0.1314], ["O", 0.8708, 0.7032, 0.852], ["O", 0.5418, 0.8306, 0.3873], ["Si", 0.5214, 0.5851, 0.2363], ["B", 0.2365, 0.406, 0.7191], ["O", 0.7758, 0.225, 0.3172], ["O", 0.7616, 0.7744, 0.3559], ["B", 0.4854, 0.086, 0.8236], ["Si", 0.4665, 0.5694, 0.6351], ["O", 0.8562, 0.4056, 0.3569], ["O", 0.8477, 0.008, 0.3156], ["O", 0.3373, 0.3664, 0.4839], ["O", 0.5068, 0.2778, 0.1062], ["O", 0.5252, 0.0389, 0.4749], ["O", 0.8936, 0.3293, 0.0434], ["O", 0.2082, 0.5218, 0.397], ["O", 0.6609, 0.3621, 0.4083], ["Si", 0.1921, 0.1245, 0.5156], ["Si", 0.5033, 0.47, 0.8582], ["O", 0.393, 0.6003, 0.2831], ["O", 0.3132, 0.3174, 0.7017], ["O", 0.9979, 0.5272, 0.8124], ["Si", 0.9003, 0.5025, 0.2684], ["Si", 0.2619, 0.6234, 0.3184], ["O", 0.6092, 0.4011, 0.8059], ["Si", 0.1253, 0.1777, 0.3348], ["O", 0.1259, 0.0614, 0.6175], ["O", 0.425, 0.5083, 0.7514], ["O", 0.1739, 0.6663, 0.8128], ["Si", 0.3731, 0.276, 0.5814], ["B", 0.4345, 0.9629, 0.1561], ["O", 0.115, 0.8667, 0.5154], ["O", 0.5359, 0.9994, 0.1122], ["B", 0.6496, 0.9856, 0.11], ["Si", 0.6113, 0.7759, 0.6524], ["Si", 0.1237, 0.5486, 0.863], ["Si", 0.7696, 0.7942, 0.8696], ["O", 0.9049, 0.1233, 0.9537], ["Si", 0.5623, 0.6954, 0.9967], ["O", 0.3562, 0.9287, 0.0741], ["O", 0.5623, 0.4957, 0.5683], ["Si", 0.837, 0.0133, 0.9926], ["Si", 0.7294, 0.3951, 0.7421], ["Si", 0.061, 0.9378, 0.6218], ["O", 0.545, 0.4561, 0.1946], ["Si", 0.205, 0.7912, 0.7642], ["O", 0.9248, 0.9586, 0.6126], ["O", 0.6725, 0.3727, 0.0569], ["O", 0.9065, 0.966, 0.1011], ["O", 0.604, 0.6195, 0.3418], ["O", 0.5516, 0.8955, 0.6313], ["O", 0.5116, 0.6881, 0.684], ["O", 0.1916, 0.6222, 0.1999], ["O", 0.523, 0.0972, 0.7124], ["O", 0.8977, 0.6232, 0.3335], ["O", 0.2134, 0.4074, 0.1196], ["O", 0.8137, 0.5146, 0.9497], ["O", 0.2687, 0.7777, 0.64], ["O", 0.8954, 0.1578, 0.7041], ["Si", 0.8504, 0.0761, 0.6037], ["O", 0.3212, 0.1516, 0.5554], ["O", 0.6849, 0.755, 0.9722], ["Si", 0.5778, 0.0271, 0.605], ["Si", 0.87, 0.5672, 0.8365], ["O", 0.1085, 0.557, 0.0009], ["O", 0.8867, 0.1403, 0.488], ["O", 0.7009, 0.7949, 0.7521], ["O", 0.705, 0.9104, 0.1801], ["O", 0.7893, 0.5199, 0.7346], ["O", 0.4642, 0.7785, 0.9516], ["O", 0.4818, 0.1801, 0.892], ["O", 0.9951, 0.1731, 0.2919], ["O", 0.1784, 0.0601, 0.391], ["O", 0.7085, 0.0483, 0.0312], ["O", 0.717, 0.3438, 0.6157], ["O", 0.3079, 0.2217, 0.0307], ["O", 0.0926, 0.8693, 0.7377], ["Si", 0.2456, 0.8187, 0.5072], ["Si", 0.4325, 0.2624, 0.9902], ["O", 0.2476, 0.7343, 0.398], ["O", 0.4143, 0.9675, 0.2714], ["O", 0.3456, 0.9093, 0.4779], ["O", 0.9098, 0.8002, 0.2354], ["Si", 0.9732, 0.2412, 0.9734], ["O", 0.4523, 0.9833, 0.8653], ["Si", 0.457, 0.9395, 0.4016], ["Si", 0.6087, 0.3699, 0.5354], ["Si", 0.269, 0.4817, 0.5121], ["B", 0.7643, 0.3327, 0.3616], ["O", 0.3613, 0.5798, 0.5481], ["O", 0.7145, 0.0521, 0.6042], ["O", 0.8252, 0.9174, 0.8944], ["O", 0.5516, 0.5766, 0.9291], ["B", 0.8574, 0.7288, 0.3098], ["O", 0.6676, 0.7232, 0.5393], ["O", 0.1917, 0.4621, 0.6252], ["Si", 0.6399, 0.7363, 0.4056], ["Si", 0.7981, 0.4276, 0.0525], ["O", 0.5108, 0.2775, 0.5695]]}, "structure_after_r2scan": {"lattice_angstrom": [[11.991, -0.155, 0.347], [-0.155, 12.061, -0.458], [0.347, -0.458, 11.529]], "sites_fractional": [["B", 0.8946, 0.2391, 0.7797], ["O", 0.9877, 0.2666, 0.8413], ["O", 0.7934, 0.4983, 0.1691], ["O", 0.4292, 0.3922, 0.9346], ["O", 0.278, 0.8679, 0.8765], ["O", 0.0812, 0.2432, 0.0451], ["Si", 0.8459, 0.9057, 0.2046], ["B", 0.5716, 0.3734, 0.1059], ["O", 0.1303, 0.2398, 0.474], ["Si", 0.8832, 0.1255, 0.3604], ["O", 0.2005, 0.4624, 0.8279], ["O", 0.0058, 0.4929, 0.2049], ["Si", 0.1912, 0.288, 0.1088], ["Si", 0.3901, 0.8946, 0.9471], ["O", 0.194, 0.2428, 0.2372], ["O", 0.8077, 0.3098, 0.7932], ["O", 0.5384, 0.6854, 0.126], ["Si", 0.1205, 0.5303, 0.1361], ["O", 0.8609, 0.6987, 0.8545], ["O", 0.5331, 0.8236, 0.3875], ["Si", 0.5151, 0.5924, 0.2194], ["B", 0.2328, 0.4198, 0.7182], ["O", 0.7875, 0.2132, 0.342], ["O", 0.7496, 0.7798, 0.35], ["B", 0.4892, 0.0812, 0.8284], ["Si", 0.474, 0.5658, 0.6356], ["O", 0.8502, 0.403, 0.3488], ["O", 0.8534, 0.0017, 0.3091], ["O", 0.3387, 0.3669, 0.4763], ["O", 0.4978, 0.2847, 0.0994], ["O", 0.54, 0.0271, 0.4856], ["O", 0.8833, 0.326, 0.0439], ["O", 0.2182, 0.5222, 0.4006], ["O", 0.6573, 0.3523, 0.3951], ["Si", 0.1921, 0.1269, 0.5123], ["Si", 0.5049, 0.4693, 0.8531], ["O", 0.3864, 0.5964, 0.2653], ["O", 0.2993, 0.3275, 0.6967], ["O", 0.0002, 0.5381, 0.8146], ["Si", 0.8826, 0.505, 0.2684], ["Si", 0.2633, 0.6215, 0.3209], ["O", 0.6139, 0.4036, 0.8012], ["Si", 0.125, 0.1823, 0.3385], ["O", 0.1294, 0.0637, 0.617], ["O", 0.4313, 0.4998, 0.7472], ["O", 0.1653, 0.6855, 0.823], ["Si", 0.3672, 0.2834, 0.574], ["B", 0.4466, 0.9613, 0.1644], ["O", 0.128, 0.864, 0.5229], ["O", 0.5506, 0.9795, 0.1147], ["B", 0.6625, 0.9727, 0.1156], ["Si", 0.6109, 0.769, 0.6531], ["Si", 0.1198, 0.5674, 0.8679], ["Si", 0.7677, 0.7928, 0.8603], ["O", 0.9174, 0.1141, 0.9645], ["Si", 0.5531, 0.704, 0.9887], ["O", 0.3647, 0.9379, 0.0856], ["O", 0.5713, 0.4949, 0.5629], ["Si", 0.8482, 0.0043, 0.9926], ["Si", 0.7333, 0.3934, 0.7313], ["Si", 0.0709, 0.9406, 0.631], ["O", 0.5427, 0.4693, 0.1672], ["Si", 0.2052, 0.8044, 0.7758], ["O", 0.9371, 0.949, 0.6202], ["O", 0.6711, 0.3629, 0.0427], ["O", 0.9134, 0.9439, 0.0882], ["O", 0.594, 0.621, 0.3267], ["O", 0.5543, 0.8854, 0.6402], ["O", 0.5151, 0.6832, 0.6961], ["O", 0.1808, 0.6277, 0.2163], ["O", 0.5395, 0.0901, 0.719], ["O", 0.8724, 0.6263, 0.3379], ["O", 0.1984, 0.4221, 0.1203], ["O", 0.8169, 0.5089, 0.9498], ["O", 0.2732, 0.7829, 0.6485], ["O", 0.8846, 0.1396, 0.7197], ["Si", 0.8579, 0.0556, 0.6102], ["O", 0.3196, 0.1587, 0.5439], ["O", 0.6721, 0.7665, 0.9606], ["Si", 0.5912, 0.0101, 0.6113], ["Si", 0.8704, 0.5655, 0.8366], ["O", 0.1036, 0.5743, 0.0094], ["O", 0.898, 0.1193, 0.4972], ["O", 0.7119, 0.7867, 0.7369], ["O", 0.7129, 0.8973, 0.1768], ["O", 0.7989, 0.513, 0.7293], ["O", 0.4561, 0.7795, 0.9485], ["O", 0.4659, 0.1782, 0.8909], ["O", 0.9994, 0.1664, 0.298], ["O", 0.1821, 0.0683, 0.3784], ["O", 0.7254, 0.0418, 0.0476], ["O", 0.7135, 0.3414, 0.6011], ["O", 0.2959, 0.24, 0.0292], ["O", 0.1027, 0.886, 0.75], ["Si", 0.2558, 0.8212, 0.5174], ["Si", 0.4219, 0.2711, 0.9875], ["O", 0.2661, 0.7315, 0.4078], ["O", 0.4273, 0.9706, 0.2832], ["O", 0.349, 0.9167, 0.49], ["O", 0.905, 0.7897, 0.2299], ["Si", 0.9695, 0.2388, 0.9767], ["O", 0.4646, 0.981, 0.8722], ["Si", 0.4626, 0.937, 0.4097], ["Si", 0.6064, 0.3675, 0.5284], ["Si", 0.2786, 0.4842, 0.5104], ["B", 0.7663, 0.324, 0.3622], ["O", 0.3747, 0.5764, 0.549], ["O", 0.7268, 0.0218, 0.6045], ["O", 0.8266, 0.9144, 0.8835], ["O", 0.5474, 0.5819, 0.9221], ["B", 0.8443, 0.728, 0.3068], ["O", 0.6536, 0.7136, 0.5286], ["O", 0.1964, 0.4727, 0.6257], ["Si", 0.6292, 0.7351, 0.3974], ["Si", 0.7926, 0.4229, 0.0475], ["O", 0.5028, 0.2857, 0.5683]]}, "run_times": ["r²SCAN and HSE06 on the channel's crystal in our DFT code (8 atoms): 8 s on 16 vCPUs (Intel Xeon).", "melt, quench and vibrations of the glass with PET-MAD, 6 runs (116 atoms): 1,017 to 2,958 s each on 4 vCPUs (AMD EPYC, Intel Xeon).", "r²SCAN relaxation of the glass in our DFT code, 6 runs (116 atoms): 87 to 425 s each on 16 vCPUs (AMD EPYC, Intel Xeon).", "levels of the glass in our DFT code, once with HSE06 and twice with dielectric-dependent PBE0, 6 runs (116 atoms): 215 to 599 s each on 16 vCPUs (AMD EPYC, Intel Xeon).", "melt and quench of the insulator on the channel with PET-MAD, 10 runs (296 atoms): 900 to 2,930 s each on 16 vCPUs (AMD EPYC, Intel Xeon).", "r²SCAN relaxation of the stack in our DFT code, 10 runs (392 atoms): 201 to 431 s each on 16 vCPUs (Intel Xeon)."]}